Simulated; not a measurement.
{"formula": "YZnPO", "space_group": "R-3m", "property": "point defect", "of": {"defect": "Y on Zn's site"}, "method": {"name": "r²SCAN supercell at one k-point, searched from several starting structures in PBEsol, corrected for its size, and set against HSE06's band edges", "program": "VASP 6.6.1, with our DFT code for the band edges and the permittivity, and pydefect 0.10.1 for the correction", "known_error": "This sort of defect wasn't checked systematically, but donors' levels deeper than 0.1 eV were 0.4 eV from measured ones on average, and anion vacancies' 0.6 eV; formation energies were 0.5 eV off for Schottky and Frenkel pairs, nearly all in halides, and a like calculation of neutral oxygen vacancies was 0.8 eV off."}, "notes": ["Charges from +1 to −3 were calculated, in a supercell of 56 atoms whose images lie 10.3 Å apart. There, at one mean-value k-point, away from Γ, VASP relaxed 21 defect structures with PBEsol, and then, with r²SCAN, the best at each charge that the defect held. A relaxation stops, often at its first step in the second functional, once it is predicted to gain under 4 meV more in the first or 8 meV in the second, and that gain is counted. One that runs out of steps may have up to 50 meV left. The size correction (after Kumagai and Oba) uses a static permittivity of 16 to 21 by axis.", "O₂ is taken as no richer than at 1000 K and 1 bar, and all else is at 0 K.", "The remaining notes are on the crystal's structure and ground state.", "The gap in r²SCAN is typically 20 to 30% too narrow, by our tests."], "caution": "Some of these results are doubtful; see the notes after them.", "structure": {"cell": {"a": 3.875, "c": 30.299}, "sites": [["Y", "6c", 0, 0, 0.1203], ["Zn", "6c", 0, 0, 0.3037], ["P", "6c", 0, 0, 0.3877], ["O", "6c", 0, 0, 0.1945]], "relaxed_in": "r²SCAN", "starting_structure": "a calculated one from the Materials Project"}, "values": {"host_band_gap_eV": 2.04, "stable_charges": null, "transition_levels": [{"charges": "+1/0", "above_valence_band_eV": null, "below_conduction_band_eV": null}, {"charges": "0/-1", "above_valence_band_eV": null, "below_conduction_band_eV": null}, {"charges": "-1/-2", "above_valence_band_eV": 2.01, "below_conduction_band_eV": 0.04}], "formation_energy_with_fermi_level_at_valence_band_top_eV": {"+1": 1.76, "0": null, "-1": 5.02, "-2": 7.03, "-3": 9.1}, "formation_energy_with_fermi_level_in_mid_gap_eV": null, "growth_for_these_energies": {"favours_the_defect": "most", "chemical_potentials_from_elements_at_0_K_eV": {"Y": -2.76, "Zn": 0.0}, "in_equilibrium_with": ["solid Y₂O₃ from the Materials Project", "solid YP from the Materials Project", "solid YZn₁₂ from the Materials Project"]}, "opposite_growth": {"chemical_potentials_from_elements_at_0_K_eV": {"Y": -3.88, "Zn": -0.16}, "in_equilibrium_with": ["solid Y₂O₃ from the Materials Project", "solid Zn₃P₂ from the Materials Project", "solid YPO₄ from the Materials Project"], "adds_to_formation_energy_eV": 0.96}, "unpaired_electrons": {"+1": 0, "0": 1, "-1": 0, "-2": 1}}, "ground_state": {"method": "r²SCAN", "program": "our DFT code", "energy_above_hull_meV_per_atom": 0, "magnetic_order": "none"}, "notes_on_the_results": {"notes": ["Aligned by the mean electrostatic potential, HSE06's valence-band top lies 0.29 eV below r²SCAN's, and its conduction-band bottom 0.18 eV above r²SCAN's, whose gap is 1.57 eV with the supercell's settings. Unless it is said below, a deep level stays put while those edges move, so its depth changes by that edge's shift.", "At a charge of +1, it has 4 P at 2.55 to 2.63 Å and 3 Zn at 3.00 Å, where Zn had 4 P at 2.36 to 2.54 Å and 3 Zn at 2.87 Å. At a charge of −1, it has 4 P at 2.57 to 2.67 Å and 3 Zn at 2.73 to 3.03 Å, where Zn had 4 P at 2.36 to 2.54 Å and 3 Zn at 2.87 Å, and lies 0.3 Å off the site. At a charge of −2, with one unpaired electron and 33% of the atoms' spin on one Y, it has 4 P at 2.58 to 2.68 Å and 3 Zn at 2.78 to 3.01 Å, where Zn had 4 P at 2.36 to 2.54 Å and 3 Zn at 2.87 Å, and lies 0.3 Å off the site. At a charge of 0 the defect has the localised electron. 31% of its orbital is on one Y, with 15% on one Zn and 6% on another Y, up to 5.1 Å away. The first Y's 4 bonds to P, of 2.55 to 2.63 Å, lengthen by between 0.01 and 0.04 Å, and its bond to O, of 3.12 Å, lengthens by 0.16 Å.", "The following capture's numbers are only for information, and aren't settled, since the energy of one of its two charges isn't. At a charge of 0 the defect can capture a hole from the valence-band top, which frees 1.57 eV. The atoms then move, by 3.0 amu^½ Å in mass-weighted distance, and give 0.55 eV to phonons, so the emission peaks at 1.02 eV. Of that relaxation, 0.16 eV is the correction for the cell's size, mostly for the ions' polarisation beyond it. The motion and its forces are only those within the cell. By the forces that set off that motion, the phonons' mean energy is 31 meV, and so the Huang–Rhys factor is 18. That makes the band 0.31 eV wide at half its height in the cold, and 0.42 eV at 300 K. The two states' parabolas cross 0.47 eV up, which is the classical barrier to capture without light. Any error in HSE06's gap passes into these energies.", "That near the conduction-band bottom, and at so high a charge, (−1/−2) may not lie in the gap at all, given the error of the correction for the cell's size.", "At a charge of 0 the electron is loosely trapped. In our tests such ones came out up to 1.1 eV deeper than in HSE06, so that charge's energy and levels aren't settled. That charge may be the lowest in mid-gap, so the energy there isn't settled.", "These numbers aren't settled, and are only for information. The charges that came out stable are +1, 0, −1 and −2. With the Fermi level at the valence-band top, the formation energy came out at 3.33 eV at a charge of 0. A localised carrier's energy is from an orbital of the distorted cell without it, and moves with its band edge from r²SCAN to HSE06. Counted from the valence-band top, the runs put the level (+1/0) at 1.57 eV and the level (0/−1) at 1.68 eV. In mid-gap the formation energy came out at 2.78 eV.", "At a charge of −3, where it isn't stable, the last carriers may be the band's own, which only so small a cell holds near the defect. The level (−1/−2) lies inside r²SCAN's own conduction band, and would leave the gap if it moved with that edge to HSE06's. This Y has its usual valence at a charge of +1, so at −2 the last electrons may be trapped on the host's atoms beside it. Only the nearest neighbours are listed, so longer bonds may be left out. Where Y has a partly filled d shell, its levels are less sure, since r²SCAN misplaces such a shell.", "The remaining notes are on the crystal's structure and ground state.", "Learned potentials relaxed some other structures of this formula and put them higher, and DFT didn't calculate them, so one may still be lower."]}, "run_times": {"this_property": ["Our DFT code, r²SCAN single point (8 atoms, 100 k-points): 6 s on 4 vCPUs (AMD EPYC).", "Our DFT code, HSE06 single point with band energies (8 atoms, 100 k-points, bands at 2 k-points): 32 s on 16 vCPUs (AMD EPYC).", "Our DFT code, r²SCAN single point with band energies (8 atoms, 169 k-points, bands at 4 k-points): 7 s on 4 vCPUs (AMD EPYC).", "Our DFT code, r²SCAN DFPT Γ-point phonons, permittivity and Born charges with their ground state (8 atoms, 121 k-points, further k-points of its own for the field's response): 25 s on 16 vCPUs (AMD EPYC).", "pydefect, finite-size charge corrections, 26 runs: 2 to 4 s each on 4 vCPUs (AMD EPYC), summing to 72 s.", "Its runs, timed or not, include those on the perfect crystal, and any on an element, but not those behind its hull of competing phases."]}}